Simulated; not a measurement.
{"formula": "Ba3NiO4", "space_group": "R-3", "property": "Bader charges", "method": {"name": "r²SCAN+U (U = 2.4 eV on Ni), with Bader's analysis of the density", "program": "our DFT code", "known_error": "In our tests on over 100 crystals, our DFT code's and VASP's mean charges of an element differed by 0.01 e in the median, and by about 0.3 e at most, in perchlorates, where our DFT code's match a calculation with all the electrons."}, "notes": ["Sites are numbered by element in the order of the structure's list, and are given only where an element's atoms differ by 0.05 e or more.", "A Bader charge is not an oxidation state: in a salt it's usually smaller, and in an alloy it also counts how the atoms share the space.", "Our own script averages the atoms' charges, and gives any maximum of the density on a bond between two like atoms of a non-metal or metalloid to those atoms.", "The remaining notes are on the crystal's structure and ground state.", "In our tests on oxides of divalent Mn or Ni, the gap in r²SCAN with a U was mostly too narrow, by up to 1.8 eV.", "r²SCAN+U can choose the wrong magnetic order, or give one to a crystal that really has none."], "structure": {"cell": {"a": 7.86, "c": 16.626}, "sites": [["Ba", "18f", 0.0028, 0.4162, 0.2515], ["Ni", "6c", 0, 0, 0.2416], ["O", "3a", 0, 0, 0], ["O", "3b", 0, 0, 0.5], ["O", "18f", 0.0011, 0.7665, 0.2512]], "relaxed_in": "r²SCAN+U (U = 2.4 eV on Ni)", "starting_structure": "a calculated one from the Materials Project"}, "values": {"mean_charges_e": {"Ba": 1.52, "Ni": 0.95, "O": -1.37}, "charges_of_unlike_sites_e": {"O1": -1.46, "O2": -1.46, "O3": -1.34}, "mean_basin_volumes_Å3": {"Ba": 23.7, "Ni": 14.6, "O": 15.7}}, "ground_state": {"method": "r²SCAN+U", "program": "our DFT code", "energy_above_hull_meV_per_atom": null, "magnetic_order": "antiferromagnetic"}, "notes_on_the_results": {"notes": ["The remaining notes are on the crystal's structure and ground state.", "The crystal's relaxation began in space group R-3c with 16 atoms in the primitive cell, and didn't keep that symmetry."]}, "run_times": {"this_property": ["Our DFT code, r²SCAN+U single point with Bader charges (32 atoms, 81 k-points, spin-polarised): 12 min on 4 vCPUs (Intel Xeon)."]}}